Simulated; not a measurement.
{"formula": "NbSn2", "space_group": "P6_222", "property": "Mössbauer parameters", "of": {"nucleus": "119Sn"}, "method": {"name": "r²SCAN", "program": "dft", "known_error": "In our tests its isomer shifts missed 27 measured ones by 0.12 mm/s on average, and its splittings were typically a quarter off, and too large for tin(II)."}, "notes": ["The parameters are for atoms at rest. Velocities are for the γ ray of 23.87 keV. The splitting has the sign of eQVzz, for the excited level's tabulated quadrupole moment Q of −132 mb (Stone, IAEA, INDC(NDS)-0833, 2021).", "The isomer shift is against CaSnO₃ or SnO₂, from the density at the nucleus by a straight line that is fitted to the measured shifts of 27 sites. How well it ranks similar crystals hasn't been tested.", "Spin–orbit coupling is left out, which can move the gradients at and beside Sn. In our tests it moved some heavy elements' by next to nothing, and Bi's in Bi₂Se₃ by over half."], "values": {"sites": {"Sn": {"isomer_shift_mm_per_s": 1.87, "quadrupole_splitting_mm_per_s": 0.99, "Vzz_1e21_V_per_m2": -11.1, "asymmetry": 0.69, "Vzz_axis": "at 17° to its shortest bond (to Nb)"}}}, "structure": {"cell": {"a": 5.377, "c": 7.442}, "sites": [["Nb", "3c", 0.5, 0, 0], ["Sn", "6i", 0.1673, 0.3346, 0]], "relaxed_in": "r²SCAN", "starting_structure": "a calculated one from the Alexandria database"}, "ground_state": {"method": "r²SCAN", "program": "dft", "energy_above_hull_meV_per_atom": 34, "magnetic_order": "none"}, "notes_on_the_results": {"notes": ["By Löwdin's projections, Sn's valence shell holds 1.32 s and 2.67 p electrons, of which the p orbital along the axis of Vzz holds 0.96 electrons, and the two across it 0.85 each on average. These counts move charge from anions to cations, so they compare only between sites with like neighbours, and to about 0.03 electron. In our tests an imbalance of under 0.2 electron followed the gradient poorly. In a few test crystals an s electron was worth about +3.6 mm/s of shift, and a p electron −0.4.", "The remaining notes are on the crystal's structure and ground state.", "The crystal lies 34 meV per atom above another structure of this formula, a measured one (COD 1528219) in space group Fddd."]}, "run_times": {"this_property": ["r²SCAN single point with electric field gradients (9 atoms, 2,475 k-points): 9 s on 16 vCPUs (AMD EPYC).", "r²SCAN single point with electric field gradients (9 atoms, 1,296 k-points): 59 s on 4 vCPUs (Intel Xeon).", "r²SCAN single point (9 atoms, 567 k-points): 52 s on 4 vCPUs (Intel Xeon).", "Together these used 9.8 vCPU-minutes."]}}